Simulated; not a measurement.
{"formula": "K2Al2Si3O10", "space_group": "Fdd2", "property": "electric field gradients and quadrupole couplings", "method": {"name": "r²SCAN", "program": "dft", "known_error": "In our tests on 74 crystals, 83 quadrupole couplings of various elements lay typically 10% from the measured ones, and within 25% four times in five, though small ones can be far off."}, "notes": ["The gradients are for atoms at rest. Vzz is the tensor's principal value of largest size. A coupling is the size of eQVzz/h, for the isotope's tabulated quadrupole moment Q (Stone, IAEA, INDC(NDS)-0833, 2021). A site's number counts its element's sites in the structure's order.", "The remaining notes are on the crystal's structure and ground state.", "The gap in r²SCAN is typically 20 to 30% too narrow, by our tests."], "caution": "Some of these results are doubtful; see the notes after them.", "structure": {"cell": {"a": 16.891, "b": 18.171, "c": 6.496}, "sites": [["K", "16b", 0.0504, 0.1836, 0], ["Al", "16b", 0.035, 0.0977, 0.4847], ["Si", "8a", 0, 0, 0.8671], ["Si", "16b", 0.1063, 0.4716, 0.7427], ["O", "16b", 0.0422, 0.0637, 0.7353], ["O", "16b", 0.0524, 0.1936, 0.476], ["O", "16b", 0.0613, 0.4193, 0.9046], ["O", "16b", 0.0671, 0.4613, 0.5121], ["O", "16b", 0.1015, 0.057, 0.3095]], "relaxed_in": "r²SCAN", "starting_structure": "a calculated one from the Materials Project"}, "values": {"sites": {"K": {"Vzz_1e21_V_per_m2": 1.79, "asymmetry": 0.59, "isotope": "39K", "quadrupole_coupling_size_MHz": 2.61, "highest_NQR_line_MHz": 1.38}, "Al": {"Vzz_1e21_V_per_m2": 0.64, "asymmetry": 0.93, "Vzz_axis": "at 53° to its shortest bond (to O)", "isotope": "27Al", "quadrupole_coupling_size_MHz": 2.27, "highest_NQR_line_MHz": 0.607}, "Si1": {"Vzz_1e21_V_per_m2": 1.87, "asymmetry": 0.8}, "Si2": {"Vzz_1e21_V_per_m2": 1.87, "asymmetry": 0.48}, "O1": {"Vzz_1e21_V_per_m2": 6.08, "asymmetry": 0.2, "isotope": "17O", "quadrupole_coupling_size_MHz": 3.76, "highest_NQR_line_MHz": 1.12}, "O2": {"Vzz_1e21_V_per_m2": 4.89, "asymmetry": 0.45, "isotope": "17O", "quadrupole_coupling_size_MHz": 3.02, "highest_NQR_line_MHz": 0.874}, "O3": {"Vzz_1e21_V_per_m2": 5.7, "asymmetry": 0.25, "isotope": "17O", "quadrupole_coupling_size_MHz": 3.53, "highest_NQR_line_MHz": 1.04}, "O4": {"Vzz_1e21_V_per_m2": 8.11, "asymmetry": 0.26, "isotope": "17O", "quadrupole_coupling_size_MHz": 5.02, "highest_NQR_line_MHz": 1.49}, "O5": {"Vzz_1e21_V_per_m2": 5.57, "asymmetry": 0.25, "isotope": "17O", "quadrupole_coupling_size_MHz": 3.45, "highest_NQR_line_MHz": 1.02}}}, "ground_state": {"method": "r²SCAN", "program": "dft", "energy_above_hull_meV_per_atom": 23, "magnetic_order": "none"}, "notes_on_the_results": {"notes": ["By Löwdin's projections, Al's p orbital along the axis of Vzz holds 0.39 electrons, and the two across it 0.40 each on average. These counts move charge from anions to cations, so they compare only between sites with like neighbours, and to about 0.03 electron. In our tests an imbalance of under 0.2 electron followed the gradient poorly.", "Where the asymmetry is near 1, Vzz's sign and axis say little."]}, "run_times": {"this_property": ["r²SCAN single point with electric field gradients (34 atoms, 81 k-points): 18 s on 16 vCPUs (AMD EPYC).", "r²SCAN single point (34 atoms, 81 k-points): 26 s on 16 vCPUs (AMD EPYC).", "Together these used 12 vCPU-minutes."]}}